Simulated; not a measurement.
{"formula": "LaMg2Pd", "space_group": "Cmcm", "property": "relaxed structure and formation energy", "method": {"name": "r²SCAN", "program": "dft", "known_error": "On alloys and other crystals with few anions or none in our tests, it missed measured formation enthalpies by 0.05 eV per atom and volumes by 1.5% on average."}, "notes": ["A learned potential took the relaxation's first steps, and DFT finished it. No distortion of lower symmetry was looked for, except any that an order of spins or orbitals brings, so the crystal may be unstable against one.", "The hull is built from a list of measured and predicted phases of these elements, in the same method. Most of those were relaxed by a learned potential and then loosely by DFT, which in a few left the potential's cell as it was.", "In our tests the cohesive energies of 22 transition metals missed by 0.4 eV per atom on average, and a compound carries its elements' errors in proportion.", "The states at the Fermi level are averaged over about 0.1 eV.", "Our list of phases has no other structure of this formula, so none was compared."], "values": {"formation_energy_eV_per_atom": -0.54, "energy_above_hull_meV_per_atom": 0, "cohesive_energy_eV_per_atom": 3.4, "band_gap_eV": 0.0, "states_at_fermi_level_per_eV_per_atom": 0.52, "unenhanced_sommerfeld_coefficient_mJ_per_K2_per_mol_of_atoms": 1.23, "density_g_per_cm3": 5.13, "volume_Å3_per_atom": 23.79, "magnetic_order": "none", "dimensions_of_bonding": 3, "is_polar": false, "nearest_neighbours_Å": {"Mg–Pd": 2.81, "La–Pd": 2.95}, "neighbours": {"La": "3 Pd (1 at 2.95 and 2 at 3.16 Å) and 10 Mg (2 at 3.41, 4 at 3.49 and 4 at 3.53 Å)", "Mg": "3 Pd (2 at 2.81 and 1 at 2.85 Å), 4 Mg (2 at 3.09, 1 at 3.27 and 1 at 3.36 Å) and 5 La (1 at 3.41, 2 at 3.49 and 2 at 3.53 Å)", "Pd": "6 Mg (4 at 2.81 and 2 at 2.85 Å) and 3 La (1 at 2.95 and 2 at 3.16 Å)"}, "lowest_mixture_of_other_formulas": [{"formula": "LaMgPd", "space_group": "P-62m", "share_of_atoms": 0.45, "formation_energy_eV_per_atom": -0.659, "structure_is_from": "the Materials Project"}, {"formula": "LaMg4Pd2", "space_group": "P4_2/mnm", "share_of_atoms": 0.35, "formation_energy_eV_per_atom": -0.527, "structure_is_from": "Alexandria"}, {"formula": "LaMg3", "space_group": "Fm-3m", "share_of_atoms": 0.2, "formation_energy_eV_per_atom": -0.152, "structure_is_from": "the Materials Project"}], "energy_above_that_mixture_meV_per_atom": -29}, "structure": {"cell": {"a": 4.354, "b": 10.469, "c": 8.35}, "sites": [["La", "4c", 0, 0.0598, 0.25], ["Mg", "8f", 0, 0.3456, 0.0543], ["Pd", "4c", 0, 0.7781, 0.25]], "relaxed_in": "r²SCAN", "before_relaxation": {"source": "a calculated one from the Materials Project", "space_group": "Cmcm", "cell": {"a": 4.343, "b": 10.492, "c": 8.327}, "sites": [["La", "4c", 0, 0.0606, 0.25], ["Mg", "8f", 0, 0.3463, 0.0541], ["Pd", "4c", 0, 0.7775, 0.25]]}}, "notes_on_the_results": {"notes": ["The formation energy is relative to double hcp La, hcp Mg and fcc Pd (ferromagnetic in r²SCAN, unlike the real metal; the moments lower it by about 10 meV per atom).", "The relaxed crystal is itself among the listed phases, one from the Materials Project, and the Materials Project or the COD lists a sample in its space group.", "No lower state came from starting with parallel or opposed spins."]}, "run_times": {"relaxation_and_ground_state": ["r²SCAN single point, 8 runs (8 atoms): from 6 s (256 k-points, light settings) to 89 s (240 k-points, spin-polarised, light settings) on 4 vCPUs (AMD EPYC), summing to 5.9 min.", "r²SCAN single point, 4 runs (16 atoms, spin-polarised, light settings): from 16 s (120 k-points) to 52 s (128 k-points) on 16 vCPUs (AMD EPYC), summing to 2.3 min.", "r²SCAN relaxation (8 atoms, 240 k-points, 5 steps): 15 s on 16 vCPUs (AMD EPYC).", "r²SCAN single point with band energies (8 atoms, 240 k-points, bands at 222 k-points): 11 s on 16 vCPUs (AMD EPYC).", "Together these used 68 vCPU-minutes."]}}